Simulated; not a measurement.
{"formula": "Dy(HCO2)3", "space_group": "R3m", "property": "phonon spectrum", "method": {"name": "harmonic phonons by finite displacements in r²SCAN", "program": "Our DFT code for the forces and phonopy 4.13 for the dynamical matrices, with our own scripts for the force constants, their interpolation and the sums", "known_error": "In our tests of r²SCAN on insulators without moments, the highest optical frequency at Γ, without any longitudinal shift, was typically 1.3% from the measured one (91 crystals) and the entropy at 298 K 1.2% (62), with nine in ten within about 6 and 4%, but one soft polar mode was 30% too low. Those tests had phonopy's usual interpolation, and not this one, which hasn't been tested against measurement. It's least sure for the softest sound waves, which it can make too stiff or too soft, and so for the displacements, above all in layers, chains or molecules."}, "notes": ["The force constants are from frozen waves at 6 distinct wavevectors, on a superlattice that is at least 13 Å across.", "The LO–TO splitting is from Born charges and ε∞ found by perturbation theory in our DFT code with r²SCAN.", "The sums over the modes are given whether or not the crystal survives to each temperature, and leave out anharmonicity and thermal expansion.", "The sums also lack the part of the 4f electrons that are held in the core.", "An instability between the calculated wavevectors could be missed, as could a weak one to a uniform strain.", "The Debye temperature is that of a Debye spectrum with the same mean frequency, and can lie far from the usual one, which rests on the sound waves.", "Wavevectors q are in the reciprocal axes of the conventional cell. After ≡ comes the shortest equivalent one.", "Our tests of these vibrations against measurement had no crystal with a partly filled 4f shell in the core.", "The remaining notes are on the crystal's structure and ground state.", "Dy is calculated as trivalent, with its 4f electrons held in the core, so their moment and levels are left out. Its PAW file is pslibrary's, regenerated with an added f projector that was set by agreement with VASP.", "The gap in r²SCAN is usually too narrow, but the 4f levels that are left out, above all Pr's and Tb's, can really lie inside a wide gap, and make the real one narrower still."], "values": {"has_imaginary_modes": false, "highest_frequency_cm-1": 3071, "optical_frequencies_at_gamma_cm-1": [144, 149, 149, 154, 180, 180, 210, 210, 232, 232, 248, 268, 268, 277, 294, 317, 330, 330, 785, 785, 788, 1100, 1112, 1112, 1381, 1381, 1388, 1437, 1461, 1461, 1598, 1601, 1601, 3067, 3069, 3069], "frequencies_at_zone_boundary_cm-1": {"q = (0, 1/2, 1) ≡ (1/2, 1/2, 0)": [66, 85, 86, 112, 148, 172, 176, 184, 191, 193, 218, 230, 236, 259, 282, 285, 287, 307, 309, 326, 331, 783, 785, 791, 1104, 1108, 1112, 1380, 1381, 1389, 1442, 1456, 1473, 1587, 1601, 1699, 3068, 3069, 3070], "q = (1/2, 0, 1/2)": [88, 108, 123, 129, 145, 151, 170, 195, 200, 215, 231, 244, 248, 260, 263, 277, 279, 285, 329, 330, 344, 791, 792, 797, 1102, 1104, 1107, 1378, 1383, 1388, 1455, 1456, 1457, 1585, 1605, 1629, 3070, 3070, 3071], "q = (0, 0, 3/2) ≡ (0, 1, 1/2)": [99, 99, 111, 128, 138, 141, 141, 201, 214, 214, 236, 236, 249, 249, 273, 277, 277, 281, 334, 334, 342, 790, 790, 801, 1102, 1102, 1109, 1374, 1374, 1394, 1454, 1454, 1468, 1603, 1608, 1608, 3070, 3070, 3070]}, "dispersion_cm-1": {"(ζ, 0, 0)": {"ζ = 0": [0, 0, 0, 144, 149, 153, 154, 180, 181, 210, 213, 232, 248, 267, 268, 277, 294, 317, 323, 330, 337, 785, 785, 788, 1100, 1112, 1112, 1381, 1383, 1388, 1437, 1461, 1472, 1598, 1601, 1691, 3067, 3069, 3069], "ζ = 3/4*": [71, 76, 91, 107, 153, 170, 176, 176, 189, 196, 224, 226, 237, 263, 282, 287, 290, 304, 313, 323, 329, 784, 784, 792, 1104, 1108, 1112, 1380, 1380, 1390, 1444, 1454, 1474, 1591, 1597, 1699, 3068, 3069, 3070], "ζ = 3/2": [66, 85, 86, 112, 148, 172, 176, 184, 191, 193, 218, 230, 236, 259, 282, 285, 287, 307, 309, 326, 331, 783, 785, 791, 1104, 1108, 1112, 1380, 1381, 1389, 1442, 1456, 1473, 1587, 1601, 1699, 3068, 3069, 3070]}, "(ζ, ζ, 0)": {"ζ = 0": [0, 0, 0, 144, 149, 153, 154, 180, 181, 210, 213, 232, 248, 267, 268, 277, 294, 317, 323, 330, 337, 785, 785, 788, 1100, 1112, 1112, 1381, 1383, 1388, 1437, 1461, 1472, 1598, 1601, 1691, 3067, 3069, 3069], "ζ = 1/3*": [55, 67, 97, 105, 151, 167, 173, 185, 194, 196, 216, 224, 240, 262, 279, 284, 287, 308, 314, 327, 333, 784, 785, 790, 1103, 1110, 1112, 1380, 1382, 1389, 1440, 1458, 1473, 1590, 1601, 1697, 3068, 3069, 3070], "ζ = 1/2": [66, 85, 86, 112, 148, 172, 176, 184, 191, 193, 218, 230, 236, 259, 282, 285, 287, 307, 309, 326, 331, 783, 785, 791, 1104, 1108, 1112, 1380, 1381, 1389, 1442, 1456, 1473, 1587, 1601, 1699, 3068, 3069, 3070]}, "(0, 0, ζ)": {"ζ = 0": [0, 0, 0, 144, 149, 149, 180, 180, 210, 210, 211, 232, 232, 248, 268, 268, 280, 294, 321, 330, 330, 785, 785, 807, 1100, 1112, 1112, 1381, 1381, 1406, 1448, 1461, 1461, 1601, 1601, 1612, 3069, 3069, 3069], "ζ = 3/4": [101, 101, 106, 111, 154, 154, 205, 205, 209, 209, 214, 222, 237, 237, 270, 280, 287, 287, 326, 326, 340, 790, 791, 791, 1106, 1106, 1107, 1383, 1383, 1388, 1449, 1449, 1467, 1586, 1586, 1682, 3069, 3069, 3070], "ζ = 3/2": [99, 99, 111, 128, 138, 141, 141, 201, 214, 214, 236, 236, 249, 249, 273, 277, 277, 281, 334, 334, 342, 790, 790, 801, 1102, 1102, 1109, 1374, 1374, 1394, 1454, 1454, 1468, 1603, 1608, 1608, 3070, 3070, 3070]}}, "density_of_states": {"bin_width_cm-1": 200, "percent_of_modes": [22, 32, 0, 8, 0, 8, 8, 11, 4, 0, 0, 0, 0, 0, 0, 8]}, "mean_frequency_cm-1": 841, "mean_frequency_by_element_cm-1": {"Dy": 129, "H": 1683, "C": 921, "O": 498}, "debye_temperature_of_the_mean_frequency_K": 1613, "widest_gap_cm-1": 1364, "branch_groups": [{"branches": 21, "range_cm-1": [0, 345], "kinetic_energy_percent": {"O": 61, "C": 18, "Dy": 14}}, {"branches": 3, "range_cm-1": [783, 807], "kinetic_energy_percent": {"O": 75, "C": 23}}, {"branches": 3, "range_cm-1": [1099, 1112], "kinetic_energy_percent": {"H": 60, "C": 35}}, {"branches": 3, "range_cm-1": [1374, 1406], "kinetic_energy_percent": {"O": 55, "C": 40}}, {"branches": 3, "range_cm-1": [1437, 1474], "kinetic_energy_percent": {"H": 78, "O": 17}}, {"branches": 3, "range_cm-1": [1585, 1703], "kinetic_energy_percent": {"C": 64, "O": 20, "H": 16}}, {"branches": 3, "range_cm-1": [3067, 3071], "kinetic_energy_percent": {"H": 92}}], "zero_point_energy_meV_per_atom": 156.4, "vibrational_free_energy_meV_per_atom": {"50 K": 156, "100 K": 155, "200 K": 148, "298 K": 135, "600 K": 70, "1000 K": -59}, "vibrational_entropy_J_per_K_mol_atoms": {"50 K": 0.9, "100 K": 3.8, "200 K": 10.1, "298 K": 15.0, "600 K": 25.8, "1000 K": 35.8}, "isochoric_heat_capacity_J_per_K_mol_atoms": {"50 K": 2.2, "100 K": 6.6, "200 K": 11.1, "298 K": 13.3, "600 K": 17.9, "1000 K": 21.0}, "isochoric_specific_heat_at_298_K_J_per_g_K": 0.582, "mean_on_site_force_constant_N_per_m": {"Dy": 202, "H": 228, "C": 941, "O": 430}, "rms_displacement_along_one_axis_at_298_K_Å": {"Dy": 0.071, "H": 0.195, "C": 0.099, "O": 0.105}, "rms_displacement_along_one_axis_at_0_K_Å": {"Dy": 0.031, "H": 0.145, "C": 0.061, "O": 0.063}, "rms_displacement_by_axis_at_298_K_Å": {"Dy": {"c": 0.07, "perpendicular to c": 0.072}, "H": {"c": 0.113, "perpendicular to c": 0.226}, "C": {"c": 0.083, "perpendicular to c": 0.106}, "O": {"c": 0.095, "perpendicular to c": 0.11}}}, "structure": {"cell": {"a": 10.342, "c": 3.951}, "sites": [["Dy", "3a", 0, 0, 0], ["H", "9b", 0.1614, 0.8386, 0.4769], ["C", "9b", 0.1796, 0.8204, 0.2125], ["O", "9b", 0.1313, 0.8687, 0.9836], ["O", "9b", 0.2494, 0.7506, 0.1604]], "relaxed_in": "r²SCAN", "starting_structure": "a calculated one from the Open Quantum Materials Database"}, "ground_state": {"method": "r²SCAN", "program": "our DFT code", "energy_above_hull_meV_per_atom": 129, "magnetic_order_without_4f_moments": "none"}, "notes_on_the_results": {"notes": ["For the interpolation, each force constant, apart from the dipoles' part, which is summed by Ewald's method, is shared among its pair's periodic images, with weights that fall as the seventh power of their distance, and the shares are then adjusted to meet Born and Huang's conditions of rotational invariance and zero stress. That leaves the modes at the superlattice's own wavevectors as they were calculated.", "The optical frequencies at Γ are without the shift of the longitudinal modes, which takes none above the highest.", "The zone's boundary is listed only where a wave doubles the cell. The softest mode there has 77% of its kinetic energy on Dy and 18% on O. Dy moves furthest.", "The dispersion's lines are in the reciprocal axes of the conventional cell, and run from Γ up to the wave that doubles the primitive cell. A point with * is interpolated, which is least sure for the lowest branches, and can make a real mode imaginary, or an imaginary one real. At ζ = 0 the longitudinal modes have their shift for that direction."]}, "run_times": {"this_property": ["Our DFT code, r²SCAN single point, 19 runs (13 atoms, 128 k-points): 15 to 26 s each on 4 vCPUs (Intel Xeon), summing to 6.9 min.", "Our DFT code, r²SCAN single point, 84 runs: from 8 s (26 atoms, 64 k-points) to 39 s (52 atoms, 32 k-points) on 16 vCPUs (Intel Xeon), summing to 24 min.", "Our DFT code, r²SCAN DFPT permittivity and Born charges with their ground state (13 atoms, 112 k-points): 24 s on 16 vCPUs (Intel Xeon).", "phonopy, phonon spectrum and thermal properties from given force constants (13 atoms): 6 s on 4 vCPUs (AMD EPYC).", "phonopy, phonon spectrum and thermal properties from given force constants (13 atoms): 38 s on 1 vCPU (Intel Xeon).", "phonopy, phonon density of states from given force constants (13 atoms): 17 s on 1 vCPU (Intel Xeon).", "phonopy, phonon dispersion from given force constants (13 atoms): 1 s on 1 vCPU (Intel Xeon).", "Together these used 7.1 vCPU-hours."]}}